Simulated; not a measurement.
{"formula": "MgGeF6", "space_group": "Fm-3m", "property": "electronic permittivity and Born charges", "method": {"name": "HSE06 perturbation theory, with the ions held, on the structure from r²SCAN", "program": "dft", "known_error": "In our tests of HSE06 on 19 crystals without moments, the electronic permittivity was typically 2% from the measured one, and at worst 35% too low."}, "notes": ["The indices and the reflectance, at normal incidence, hold well below the gap and above the vibrations, and the polarisability is by Clausius and Mossotti's relation.", "Tensors have x along a and y in the plane of a and b, and a Born tensor is that of the atom at its site's listed position, with a row for each direction of the field.", "The remaining notes are on the crystal's structure and ground state.", "The gap of a halide in r²SCAN is typically 25 to 35% too narrow, by our tests."], "caution": "Some of these results are doubtful; see the notes after them.", "structure": {"cell": {"a": 7.533}, "sites": [["Mg", "4a", 0, 0, 0], ["Ge", "4b", 0.5, 0.5, 0.5], ["F", "24e", 0.262, 0, 0]], "relaxed_in": "r²SCAN", "starting_structure": "a calculated one from the Open Quantum Materials Database"}, "values": {"electronic_permittivity": 1.85, "refractive_index": 1.36, "principal_refractive_indices": [1.358, 1.358, 1.358], "birefringence": 0.0, "reflectance_below_the_gap": 0.023, "electronic_polarisability_Å3_per_formula_unit": 5.61, "electronic_permittivity_tensor": [[1.85, 0, 0], [0, 1.85, 0], [0, 0, 1.85]], "born_charges_e": [{"site": "Mg", "mean": 2.26}, {"site": "Ge", "mean": 3.62}, {"site": "F", "mean": -0.98, "tensor": [[-1.63, 0, 0], [0, -0.66, 0], [0, 0, -0.66]]}]}, "ground_state": {"method": "r²SCAN", "program": "dft", "energy_above_hull_meV_per_atom": 14, "magnetic_order": "none"}, "notes_on_the_results": {"notes": ["The structure's stability wasn't tested in HSE06. In r²SCAN a vibration at Γ is imaginary, at 60i cm⁻¹.", "The remaining notes are on the crystal's structure and ground state.", "The crystal lies 14 meV per atom above another structure of this formula, one built by analogy with a form of MgSnF₆, in space group R-3."]}, "run_times": {"this_property": ["HSE06 single point (8 atoms, 3×3×3 k-mesh): 7 s on 16 vCPUs (Intel Xeon).", "HSE06 DFPT permittivity and Born charges with their ground state (8 atoms, 3×3×3 k-mesh, further k-points of its own for the field's response): 14 s on 16 vCPUs (Intel Xeon).", "Together these used 5.6 vCPU-minutes."]}}